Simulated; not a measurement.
{"material": "amorphous SiO₂/largely crystalline HfO₂ with an oxide layer of 75% Pa and 25% B", "family": "dipole layers between amorphous silica and largely crystalline hafnia", "design": {"dopant": "B", "codopant": "Pa", "share": 75}, "added_cations_1e14_per_cm2": {"B": 1.81, "Pa": 5.44}, "method": "Learned potentials made this structure. NEP89 quenched the two films, and PET-MAD relaxed them, and then, with every mass set to 25 u, melted the middle of the stack at 5000 K, held it at 3200 K for 4.5 ps, cooled it to 1400 K in 9 ps and then to 100 K, and relaxed it. r²SCAN at 500 eV (PAW, Γ point, dipole correction) then relaxed it for up to 12 steps, towards 0.12 eV/Å. Atoms tagged 0 stayed where the potentials put them, and those tagged 2 moved as one body. The undoped stacks' and crystalline oxides' values were calculated beforehand in the DFT code, with the same PAW files. A threshold shift is the vacuum step of a blank, which is the same stack with a layer of HfO₂, less this stack's.", "check_against_measurements": "This method missed its check: for six elements, differences between mean shifts were 0.32 V off, where 0.25 was allowed and predicting no change gives 0.44. That supports a large change's direction, and not its size. The other quantities are unchecked. No measured shift was compared for B. No measured shift was compared for Pa.", "limits": "There is no silicon channel, gate metal or fixed charge, and the layer was put at the interface by hand. The potentials have no explicit long-range electrostatics. PET-MAD's energies favour large dipoles more than r²SCAN's do, so it probably exaggerates differences between layers. The slab's free faces can set its gap. The melt's height is fixed by an assumed volume for each oxide, which the added thickness mostly repeats.", "note": "This is one small glass. Its step scatters from glass to glass by 0.6 to 1.2 V, depending on the layer, so only the mean of many is a prediction. A state's shares are as the DFT code divides it among the atoms, and another division would give other shares.", "zero_of_the_shifts": "The blank only adds HfO₂ to HfO₂, which should shift nothing, yet its vacuum step lies 0.26 ± 0.05 V from that of the stack with no layer, for an unknown cause. So the zero of these shifts is unsure by about that much, and those from the blank were mostly more negative than the measured ones. This layer's mean shift is negative from the blank and positive from the stack with no layer, so the calculation doesn't show which way it moves a threshold.", "threshold_shift_of_all_cells_V": {"mean": -0.244, "standard_error": 0.064, "cells": 126, "mean_from_the_stack_with_no_layer": 0.022}, "r2SCAN": {"vacuum_step_hafnia_less_silica_eV": -2.029, "slab_gap_eV": 3.029, "highest_filled_state_shares": {"Si": 0.01, "O": 0.91, "Hf": 0.02, "Pa": 0.06, "B": 0.0}, "lowest_empty_state_shares": {"Si": 0.0, "O": 0.1, "Hf": 0.01, "Pa": 0.89, "B": 0.0}, "threshold_shift_V": 0.485, "largest_force_left_eV_per_angstrom": 0.115, "dopants": {"B": {"effective_coordination_number": 2.97, "oxygen_bond_angstrom": 1.367, "share_of_its_oxygens_on_Si": 0.5, "share_of_its_oxygens_on_Hf": 0.33}, "Pa": {"effective_coordination_number": 5.62, "oxygen_bond_angstrom": 2.2, "share_of_its_oxygens_on_Si": 0.13, "share_of_its_oxygens_on_Hf": 0.84}}, "Si_O_Si_bridges": 42, "oxygens_on_one_Si": 12, "O_O_bonds": 0}, "structure_from_the_learned_potentials": {"cell_angstrom": [10.5, 10.5, 29.0], "elements": "Si O Si Si Si O O O O Si O O Si O O O O O Si O O Si O O Si Si O Si O Si O O O O Si O O Si O Si O O O Si Si O Si Si Si O Si O O O Si O O O O O O O O Si O O O O O Si O O Hf O Hf O O O O O O Hf O O O Hf Hf O Hf O O Hf Hf Hf O O Hf O Hf O O Hf Hf Hf O Hf O O O Hf O O Hf Hf Hf O O O O O O Hf O O Hf O O O O O O O O O O Hf O O Hf Hf O O O O O Pa Pa O O O Pa B O O O O O O O O O O Pa O Pa O Pa O O B", "tags": "00001001110001000001110011011001110110111000011011000011100110111100100022121212221221212222211121112112212222112212212112211122222111111211111111111111111111111111111111", "positions_angstrom": [[8.664, 9.329, 6.079], [10.185, 8.838, 6.018], [7.684, 6.596, 5.932], [7.259, 2.282, 8.358], [9.107, 7.925, 11.003], [2.057, 10.131, 6.0], [5.978, 1.662, 7.565], [2.786, 5.806, 11.686], [4.495, 7.734, 11.803], [2.774, 2.341, 8.98], [9.453, 3.037, 5.086], [3.985, 9.291, 7.476], [4.941, 5.082, 6.106], [10.104, 10.476, 9.593], [10.035, 4.465, 7.335], [1.264, 8.725, 8.064], [8.048, 9.364, 7.599], [1.68, 3.224, 8.132], [7.469, 8.053, 8.399], [1.103, 0.374, 12.4], [3.581, 7.361, 9.448], [2.255, 0.348, 11.307], [6.226, 5.941, 5.589], [8.746, 0.332, 5.469], [5.21, 4.403, 9.074], [3.948, 6.532, 10.826], [8.416, 2.32, 7.243], [9.222, 1.163, 10.33], [4.082, 3.254, 9.23], [5.539, 1.998, 6.019], [4.389, 0.881, 5.748], [5.69, 6.932, 14.823], [10.457, 7.926, 10.101], [7.812, 1.362, 9.55], [3.386, 0.126, 6.79], [2.412, 1.723, 10.448], [0.387, 4.896, 9.776], [2.026, 5.938, 5.953], [8.86, 0.982, 11.885], [4.826, 9.33, 11.546], [6.691, 3.7, 8.977], [6.88, 1.986, 5.096], [7.811, 8.13, 5.331], [4.512, 8.522, 8.777], [0.859, 4.606, 8.249], [10.13, 2.502, 10.209], [10.401, 3.892, 10.987], [1.22, 8.806, 6.443], [2.242, 4.722, 12.812], [5.062, 5.425, 10.34], [9.922, 4.499, 5.706], [8.8, 5.603, 5.31], [1.813, 5.718, 7.554], [5.887, 7.891, 8.258], [6.754, 5.758, 14.426], [1.128, 3.831, 12.038], [5.848, 9.626, 12.753], [4.932, 5.23, 7.709], [3.539, 5.602, 5.487], [2.004, 9.639, 10.266], [3.624, 10.349, 12.074], [0.9, 5.006, 5.189], [4.975, 9.575, 9.962], [0.665, 9.222, 9.475], [7.876, 8.216, 9.952], [9.297, 8.86, 12.27], [4.967, 3.49, 5.795], [1.839, 7.519, 5.7], [8.512, 8.393, 19.248], [8.409, 1.913, 5.672], [7.998, 6.759, 7.547], [3.024, 1.074, 8.033], [6.271, 5.216, 22.389], [7.383, 3.466, 22.098], [3.242, 0.503, 19.999], [10.104, 10.463, 21.901], [7.659, 2.148, 16.202], [7.714, 1.717, 23.912], [4.779, 1.24, 15.179], [4.905, 1.713, 23.864], [10.103, 3.459, 21.896], [3.607, 10.463, 23.487], [7.977, 10.448, 17.523], [2.135, 10.462, 22.095], [7.385, 10.468, 22.099], [9.881, 0.032, 13.247], [1.02, 1.713, 22.378], [6.832, 7.66, 17.457], [1.021, 8.713, 22.38], [2.463, 8.714, 23.91], [2.462, 1.716, 23.903], [8.859, 3.463, 23.485], [1.021, 5.212, 22.379], [8.672, 3.884, 20.162], [2.789, 9.999, 18.475], [3.625, 5.398, 16.176], [6.272, 8.717, 22.387], [9.328, 9.354, 14.977], [6.854, 6.952, 19.404], [5.595, 0.241, 18.462], [4.855, 10.466, 21.904], [3.092, 6.651, 19.931], [1.969, 3.536, 19.475], [8.858, 10.465, 23.487], [7.716, 5.214, 23.914], [6.183, 0.907, 16.683], [10.157, 1.714, 23.857], [4.906, 5.214, 23.863], [2.133, 6.963, 22.096], [6.269, 1.716, 22.388], [9.57, 3.705, 16.658], [7.275, 5.504, 12.923], [3.608, 6.962, 23.488], [3.605, 3.463, 23.487], [7.232, 10.468, 19.559], [10.102, 6.962, 21.897], [4.905, 8.713, 23.86], [1.554, 1.608, 20.266], [2.462, 5.213, 23.909], [8.95, 1.143, 19.468], [6.165, 5.259, 17.797], [8.861, 6.963, 23.488], [7.715, 8.719, 23.914], [8.727, 5.787, 19.745], [5.431, 3.52, 19.238], [6.402, 5.055, 20.33], [4.854, 6.964, 21.904], [10.157, 5.211, 23.853], [4.854, 3.463, 21.905], [2.134, 3.465, 22.092], [10.157, 8.708, 23.856], [2.602, 9.951, 14.925], [6.383, 1.828, 20.308], [6.338, 8.74, 20.329], [7.654, 3.323, 18.559], [4.952, 6.782, 16.848], [1.294, 5.36, 20.297], [7.383, 6.967, 22.104], [1.932, 9.331, 16.778], [7.513, 4.16, 16.613], [10.33, 3.383, 19.219], [3.93, 8.464, 16.458], [8.009, 5.857, 15.478], [1.827, 3.949, 17.545], [0.991, 0.868, 16.736], [1.27, 5.658, 16.318], [4.55, 9.481, 14.529], [9.861, 6.531, 17.367], [3.753, 2.297, 19.388], [3.704, 4.773, 19.615], [3.991, 3.317, 15.363], [8.378, 5.36, 12.103], [2.106, 2.36, 15.257], [1.534, 5.277, 14.174], [3.543, 3.883, 13.359], [2.001, 6.847, 18.261], [6.088, 4.325, 15.0], [4.727, 7.156, 18.928], [9.018, 4.178, 11.843], [1.424, 8.42, 20.312], [6.352, 9.692, 15.555], [10.434, 1.395, 14.708], [10.412, 7.358, 19.271], [5.241, 2.854, 17.234], [9.565, 1.876, 17.64], [0.055, 9.019, 17.644], [8.612, 8.487, 16.576], [1.39, 7.571, 15.767], [8.885, 6.413, 11.456], [1.033, 1.526, 15.478]]}, "structure_after_r2SCAN": {"cell_angstrom": [10.5, 10.5, 29.0], "elements": "Si O Si Si Si O O O O Si O O Si O O O O O Si O O Si O O Si Si O Si O Si O O O O Si O O Si O Si O O O Si Si O Si Si Si O Si O O O Si O O O O O O O O Si O O O O O Si O O Hf O Hf O O O O O O Hf O O O Hf Hf O Hf O O Hf Hf Hf O O Hf O Hf O O Hf Hf Hf O Hf O O O Hf O O Hf Hf Hf O O O O O O Hf O O Hf O O O O O O O O O O Hf O O Hf Hf O O O O O Pa Pa O O O Pa B O O O O O O O O O O Pa O Pa O Pa O O B", "tags": "00001001110001000001110011011001110110111000011011000011100110111100100022121212221221212222211121112112212222112212212112211122222111111211111111111111111111111111111111", "positions_angstrom": [[8.664, 9.329, 6.079], [10.185, 8.838, 6.018], [7.684, 6.596, 5.932], [7.259, 2.282, 8.358], [9.171, 7.932, 10.994], [2.057, 10.131, 6.0], [5.978, 1.662, 7.565], [2.785, 5.768, 11.571], [4.482, 7.736, 11.758], [2.787, 2.348, 8.969], [9.453, 3.037, 5.086], [3.985, 9.291, 7.476], [4.941, 5.082, 6.106], [10.104, 10.471, 9.592], [10.035, 4.465, 7.335], [1.264, 8.725, 8.064], [8.048, 9.364, 7.599], [1.68, 3.224, 8.132], [7.469, 8.053, 8.399], [1.162, 0.424, 12.425], [3.568, 7.367, 9.418], [2.294, 0.36, 11.309], [6.226, 5.941, 5.589], [8.746, 0.332, 5.469], [5.226, 4.401, 9.061], [3.961, 6.528, 10.771], [8.416, 2.32, 7.243], [9.237, 1.189, 10.287], [4.094, 3.258, 9.228], [5.539, 1.998, 6.019], [4.389, 0.881, 5.748], [5.778, 6.904, 14.586], [10.496, 7.919, 10.074], [7.801, 1.348, 9.549], [3.386, 0.126, 6.79], [2.454, 1.727, 10.448], [0.395, 4.946, 9.757], [2.026, 5.938, 5.953], [8.936, 1.119, 11.874], [4.856, 9.324, 11.491], [6.706, 3.704, 8.97], [6.88, 1.986, 5.096], [7.811, 8.13, 5.331], [4.512, 8.522, 8.777], [0.859, 4.606, 8.249], [10.142, 2.517, 10.069], [10.408, 3.88, 10.889], [1.22, 8.806, 6.443], [2.309, 4.616, 12.634], [5.093, 5.441, 10.314], [9.922, 4.499, 5.706], [8.8, 5.603, 5.31], [1.813, 5.718, 7.554], [5.887, 7.891, 8.258], [6.806, 5.722, 14.152], [1.129, 3.752, 11.94], [5.932, 9.596, 12.646], [4.932, 5.23, 7.709], [3.539, 5.602, 5.487], [2.006, 9.648, 10.285], [3.664, 10.327, 12.07], [0.9, 5.006, 5.189], [4.98, 9.6, 9.924], [0.68, 9.232, 9.469], [7.9, 8.094, 9.963], [9.344, 9.009, 12.15], [4.967, 3.49, 5.795], [1.839, 7.519, 5.7], [8.734, 8.135, 18.915], [8.409, 1.913, 5.672], [7.998, 6.759, 7.547], [3.024, 1.074, 8.033], [6.557, 5.159, 22.098], [7.669, 3.41, 21.807], [3.719, 0.513, 19.646], [10.39, 10.407, 21.61], [7.875, 2.003, 15.854], [7.999, 1.66, 23.621], [4.919, 1.144, 15.004], [5.19, 1.657, 23.573], [10.389, 3.402, 21.606], [3.893, 10.407, 23.196], [8.144, 10.44, 17.404], [2.42, 10.406, 21.804], [7.67, 10.412, 21.808], [9.911, 0.092, 13.203], [1.305, 1.656, 22.087], [7.007, 7.539, 17.186], [1.307, 8.657, 22.089], [2.748, 8.658, 23.619], [2.748, 1.659, 23.612], [9.145, 3.407, 23.194], [1.307, 5.156, 22.088], [8.963, 3.485, 19.85], [3.044, 9.83, 18.359], [3.801, 5.315, 15.88], [6.558, 8.661, 22.096], [9.325, 9.421, 14.863], [7.013, 6.873, 19.136], [5.702, 0.255, 18.32], [5.141, 10.41, 21.613], [3.273, 6.656, 19.625], [2.216, 3.443, 19.117], [9.144, 10.409, 23.196], [8.001, 5.158, 23.624], [6.355, 0.849, 16.484], [10.442, 1.658, 23.566], [5.191, 5.158, 23.572], [2.419, 6.907, 21.806], [6.554, 1.66, 22.097], [9.687, 3.653, 16.35], [7.217, 5.516, 12.615], [3.893, 6.906, 23.198], [3.891, 3.407, 23.196], [7.428, 10.521, 19.356], [10.388, 6.906, 21.606], [5.191, 8.656, 23.569], [1.971, 1.579, 20.017], [2.748, 5.157, 23.618], [9.056, 1.328, 19.33], [6.304, 5.179, 17.529], [9.147, 6.907, 23.197], [8.001, 8.663, 23.623], [8.974, 5.508, 19.59], [5.643, 3.567, 18.918], [6.528, 5.05, 20.051], [5.14, 6.907, 21.613], [10.443, 5.155, 23.562], [5.14, 3.407, 21.614], [2.42, 3.409, 21.801], [10.443, 8.652, 23.565], [2.695, 9.936, 14.912], [6.573, 1.849, 20.036], [6.63, 8.714, 20.042], [7.835, 3.288, 18.204], [5.124, 6.691, 16.584], [1.483, 5.302, 19.977], [7.669, 6.91, 21.813], [2.086, 9.146, 16.692], [7.621, 4.046, 16.28], [10.617, 3.219, 18.816], [4.033, 8.322, 16.24], [8.089, 5.779, 15.169], [2.085, 3.877, 17.173], [1.276, 0.844, 16.713], [1.404, 5.611, 16.08], [4.644, 9.461, 14.42], [10.03, 6.406, 17.162], [3.996, 2.312, 18.87], [3.882, 4.758, 19.321], [4.139, 3.244, 15.119], [8.434, 5.394, 11.983], [2.344, 2.172, 15.004], [1.661, 5.164, 14.019], [3.628, 3.779, 13.125], [2.193, 6.841, 17.928], [6.178, 4.263, 14.684], [4.927, 7.136, 18.668], [8.999, 4.199, 11.663], [1.577, 8.233, 20.023], [6.414, 9.602, 15.483], [10.576, 1.351, 14.816], [10.535, 7.034, 19.175], [5.572, 2.842, 16.87], [9.729, 1.779, 17.206], [0.172, 8.931, 17.446], [8.857, 8.346, 16.452], [1.4, 7.518, 15.503], [9.132, 6.496, 11.691], [1.31, 1.394, 15.407]]}, "run_times": ["melt and quench of 2 cells with the learned potential PET-MAD, 64 runs (170 atoms): 2,174 to 5,826 s each on 4 vCPUs (AMD EPYC, Intel Xeon).", "r²SCAN relaxation, 128 runs (170 atoms): 224 to 2,794 s each on 16 vCPUs (AMD EPYC, Intel Xeon).", "HSE06 single point, 4 runs (170 atoms): 547 to 1,471 s each on 16 vCPUs (AMD EPYC, Intel Xeon)."]}